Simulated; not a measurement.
{"series": "Core levels after adsorption of Hacac on bare silicides and aluminides", "what_changes": "the compound", "about": "These values are gathered from the members' own records, and the series may have further members that aren't given here. A pair of members is compared in the methods that have both. The methods disagree on it if two put it in opposite orders, each by more than any stated margin, and it's otherwise too close to tell if one is within that margin. Signs are counted likewise. A percentage is null where the mean size is within the margin. Agreement between methods doesn't show that they're right.", "quantities": [{"quantity": "O 1s binding energy from the Fermi level, in eV", "methods_and_checks": ["Plane-wave PAW DFT in VASP 6.6.1, as the difference of total energies with and without a core hole, corrected on a surface for the hole's periodic images. Each functional takes the same structure, which r²SCAN+rVV10 in our DFT code relaxed, mostly from a learned potential's proposal. Each element's binding energies are tied to one measured line, so the functionals' agreement on their size shows little, and it's their changes between members that test them. The runs have a frozen core, and on our test molecules r²SCAN's 2p shifts of Al, Si, P and S were on average 6 to 7% larger than all-electron PySCF's, by up to 0.6 eV, and some metals' were off by as large a share or more. A small shift whose initial- and final-state parts nearly cancel can be off by a larger one. A member with unlike atoms of an element gives the sort that its note names. Unless the quantity names an element, that atom can be of another element from one member to the next, as the one that binds comes first. Outside metals each face has its own zero, its vacuum level, so a change of binding energy between faces includes that of their potentials, and spectra wouldn't show it as it stands. Members can differ in their site and coverage, and their own records have the known errors."], "members": [{"member": "bare C54-TiSi₂(001)", "note": "1s of O in Hacac, bonded to C, and to Ti of the surface; its sort is unchecked against measurements", "r²SCAN": 531.45, "RPBE": 531.38, "PBEsol": 531.57}, {"member": "bare CoSi₂(111), ending in a Si–Co–Si trilayer", "note": "1s of O in Hacac, bonded to C, and to Si of the surface; its sort is unchecked against measurements", "r²SCAN": 531.19, "RPBE": 531.22, "PBEsol": 531.4}, {"member": "bare NiSi(010), in the setting Pnma, whose b is the shortest axis", "note": "1s of O in Hacac, bonded to H and C, and to Si of the surface; its sort is unchecked against measurements", "r²SCAN": 533.37, "RPBE": 533.29, "PBEsol": 533.39}, {"member": "bare RuAl(110)", "note": "1s of O in Hacac, bonded to C, and to Al of the surface; its sort is unchecked against measurements", "r²SCAN": 530.94, "RPBE": 530.92, "PBEsol": 531.09}]}, {"quantity": "shift from free Hacac's O bonded to C, in eV", "methods_and_checks": ["Plane-wave PAW DFT in VASP 6.6.1, as the difference of total energies with and without a core hole, corrected on a surface for the hole's periodic images. Each functional takes the same structure, which r²SCAN+rVV10 in our DFT code relaxed, mostly from a learned potential's proposal. Each element's binding energies are tied to one measured line, so the functionals' agreement on their size shows little, and it's their changes between members that test them. The runs have a frozen core, and on our test molecules r²SCAN's 2p shifts of Al, Si, P and S were on average 6 to 7% larger than all-electron PySCF's, by up to 0.6 eV, and some metals' were off by as large a share or more. A small shift whose initial- and final-state parts nearly cancel can be off by a larger one. A member with unlike atoms of an element gives the sort that its note names. Unless the quantity names an element, that atom can be of another element from one member to the next, as the one that binds comes first. Outside metals each face has its own zero, its vacuum level, so a change of binding energy between faces includes that of their potentials, and spectra wouldn't show it as it stands. Members can differ in their site and coverage, and their own records have the known errors."], "members": [{"member": "bare C54-TiSi₂(001)", "note": "1s of O in Hacac, bonded to C, and to Ti of the surface; counted from free Hacac's O bonded to C; its sort is unchecked against measurements", "r²SCAN": -2.0, "RPBE": -2.08, "PBEsol": -1.92}, {"member": "bare CoSi₂(111), ending in a Si–Co–Si trilayer", "note": "1s of O in Hacac, bonded to C, and to Si of the surface; counted from free Hacac's O bonded to C; its sort is unchecked against measurements", "RPBE": -0.85}, {"member": "bare NiSi(010), in the setting Pnma, whose b is the shortest axis", "note": "1s of O in Hacac, bonded to C, and to Si of the surface; counted from free Hacac's O bonded to C; its sort is unchecked against measurements", "RPBE": -0.28, "PBEsol": -0.12}, {"member": "bare RuAl(110)", "note": "1s of O in Hacac, bonded to C, and to Al of the surface; counted from free Hacac's O bonded to C; its sort is unchecked against measurements", "RPBE": -1.62, "PBEsol": -1.44}]}, {"quantity": "C 1s binding energy from the Fermi level, in eV", "methods_and_checks": ["Plane-wave PAW DFT in VASP 6.6.1, as the difference of total energies with and without a core hole, corrected on a surface for the hole's periodic images. Each functional takes the same structure, which r²SCAN+rVV10 in our DFT code relaxed, mostly from a learned potential's proposal. Each element's binding energies are tied to one measured line, so the functionals' agreement on their size shows little, and it's their changes between members that test them. The runs have a frozen core, and on our test molecules r²SCAN's 2p shifts of Al, Si, P and S were on average 6 to 7% larger than all-electron PySCF's, by up to 0.6 eV, and some metals' were off by as large a share or more. A small shift whose initial- and final-state parts nearly cancel can be off by a larger one. A member with unlike atoms of an element gives the sort that its note names. Unless the quantity names an element, that atom can be of another element from one member to the next, as the one that binds comes first. Outside metals each face has its own zero, its vacuum level, so a change of binding energy between faces includes that of their potentials, and spectra wouldn't show it as it stands. Members can differ in their site and coverage, and their own records have the known errors."], "members": [{"member": "bare C54-TiSi₂(001)", "note": "1s of C in Hacac, bonded to 2 C and O, and to Si of the surface; its sort is unchecked against measurements", "r²SCAN": 286.11, "RPBE": 286.03, "PBEsol": 286.17}, {"member": "bare CoSi₂(111), ending in a Si–Co–Si trilayer", "note": "1s of C in Hacac, bonded to O and 2 C, and to Co of the surface; its sort is unchecked against measurements", "r²SCAN": 285.3, "RPBE": 285.35, "PBEsol": 285.53}, {"member": "bare NiSi(010), in the setting Pnma, whose b is the shortest axis", "note": "1s of C in Hacac, bonded to 2 C and O, and to Si of the surface; its sort is unchecked against measurements", "r²SCAN": 286.1, "RPBE": 286.03, "PBEsol": 286.16}, {"member": "bare RuAl(110)", "note": "1s of C in Hacac, bonded to 2 C and O, and to Ru of the surface; its sort is unchecked against measurements", "r²SCAN": 285.88, "RPBE": 285.86, "PBEsol": 286.0}], "agreement": {"all methods": {"on_each_member's_sign": {"agree": 4, "disagree": 0}, "on_each_pair's_order": {"agree": 5, "disagree": 0, "too_close_to_tell": 1}}, "RPBE against r²SCAN": {"on_each_member's_sign": {"agree": 4, "disagree": 0}, "on_each_pair's_order": {"agree": 5, "disagree": 0, "too_close_to_tell": 1}, "mean_difference": -0.03, "mean_absolute_difference_as_percent_of_the_mean_size": 0.0, "mean_absolute_difference_in_changes_between_members_as_percent_of_their_mean_size": 16.6}, "PBEsol against r²SCAN": {"on_each_member's_sign": {"agree": 4, "disagree": 0}, "on_each_pair's_order": {"agree": 5, "disagree": 0, "too_close_to_tell": 1}, "mean_difference": 0.117, "mean_absolute_difference_as_percent_of_the_mean_size": 0.0, "mean_absolute_difference_in_changes_between_members_as_percent_of_their_mean_size": 21.5}}}, {"quantity": "shift from free Hacac's C bonded to O and 2 C, in eV", "methods_and_checks": ["Plane-wave PAW DFT in VASP 6.6.1, as the difference of total energies with and without a core hole, corrected on a surface for the hole's periodic images. Each functional takes the same structure, which r²SCAN+rVV10 in our DFT code relaxed, mostly from a learned potential's proposal. Each element's binding energies are tied to one measured line, so the functionals' agreement on their size shows little, and it's their changes between members that test them. The runs have a frozen core, and on our test molecules r²SCAN's 2p shifts of Al, Si, P and S were on average 6 to 7% larger than all-electron PySCF's, by up to 0.6 eV, and some metals' were off by as large a share or more. A small shift whose initial- and final-state parts nearly cancel can be off by a larger one. A member with unlike atoms of an element gives the sort that its note names. Unless the quantity names an element, that atom can be of another element from one member to the next, as the one that binds comes first. Outside metals each face has its own zero, its vacuum level, so a change of binding energy between faces includes that of their potentials, and spectra wouldn't show it as it stands. Members can differ in their site and coverage, and their own records have the known errors."], "members": [{"member": "bare C54-TiSi₂(001)", "note": "1s of C in Hacac, bonded to 2 C and O, and to Si of the surface; counted from free Hacac's C bonded to O and 2 C (the one at 292.87 eV in r²SCAN, 1.31, 1.38 and 1.49 Å from its heavy neighbours); its sort is unchecked against measurements", "r²SCAN": -3.0, "RPBE": -2.95, "PBEsol": -2.85}, {"member": "bare CoSi₂(111), ending in a Si–Co–Si trilayer", "note": "1s of C in Hacac, bonded to O and 2 C, and to Co of the surface; counted from free Hacac's C bonded to O and 2 C (the one at 292.87 eV in r²SCAN, 1.25, 1.43 and 1.50 Å from its heavy neighbours); its sort is unchecked against measurements", "r²SCAN": -2.27, "RPBE": -2.22, "PBEsol": -2.11}, {"member": "bare NiSi(010), in the setting Pnma, whose b is the shortest axis", "note": "1s of C in Hacac, bonded to 2 C and O, and to Si of the surface; counted from free Hacac's C bonded to O and 2 C (the one at 292.87 eV in r²SCAN, 1.31, 1.38 and 1.49 Å from its heavy neighbours); its sort is unchecked against measurements", "r²SCAN": -2.05, "RPBE": -2.07, "PBEsol": -1.97}, {"member": "bare RuAl(110)", "note": "1s of C in Hacac, bonded to 2 C and O, and to Ru of the surface; counted from free Hacac's C bonded to O and 2 C (the mean of 2 such atoms, at 292.87 eV in r²SCAN); its sort is unchecked against measurements", "r²SCAN": -2.24, "RPBE": -2.2, "PBEsol": -2.05}], "agreement": {"all methods": {"on_each_member's_sign": {"agree": 4, "disagree": 0}, "on_each_pair's_order": {"agree": 4, "disagree": 0, "too_close_to_tell": 2}}, "RPBE against r²SCAN": {"on_each_member's_sign": {"agree": 4, "disagree": 0}, "on_each_pair's_order": {"agree": 5, "disagree": 0, "too_close_to_tell": 1}, "mean_difference": 0.03, "mean_absolute_difference_as_percent_of_the_mean_size": 1.7, "mean_absolute_difference_in_changes_between_members_as_percent_of_their_mean_size": 7.6}, "PBEsol against r²SCAN": {"on_each_member's_sign": {"agree": 4, "disagree": 0}, "on_each_pair's_order": {"agree": 4, "disagree": 0, "too_close_to_tell": 2}, "mean_difference": 0.145, "mean_absolute_difference_as_percent_of_the_mean_size": 6.1, "mean_absolute_difference_in_changes_between_members_as_percent_of_their_mean_size": 11.8}}}, {"quantity": "shift from free Hacac's O bonded to H and C, in eV", "methods_and_checks": ["Plane-wave PAW DFT in VASP 6.6.1, as the difference of total energies with and without a core hole, corrected on a surface for the hole's periodic images. Each functional takes the same structure, which r²SCAN+rVV10 in our DFT code relaxed, mostly from a learned potential's proposal. Each element's binding energies are tied to one measured line, so the functionals' agreement on their size shows little, and it's their changes between members that test them. The runs have a frozen core, and on our test molecules r²SCAN's 2p shifts of Al, Si, P and S were on average 6 to 7% larger than all-electron PySCF's, by up to 0.6 eV, and some metals' were off by as large a share or more. A small shift whose initial- and final-state parts nearly cancel can be off by a larger one. A member with unlike atoms of an element gives the sort that its note names. Unless the quantity names an element, that atom can be of another element from one member to the next, as the one that binds comes first. Outside metals each face has its own zero, its vacuum level, so a change of binding energy between faces includes that of their potentials, and spectra wouldn't show it as it stands. Members can differ in their site and coverage, and their own records have the known errors."], "members": [{"member": "bare C54-TiSi₂(001)", "note": "1s of O in Hacac, bonded to H and C, and to Ti of the surface; counted from free Hacac's O bonded to H and C; its sort is unchecked against measurements", "r²SCAN": -1.65, "RPBE": -1.72, "PBEsol": -1.59}, {"member": "bare CoSi₂(111), ending in a Si–Co–Si trilayer", "note": "1s of O in Hacac, bonded to H and C; counted from free Hacac's O bonded to H and C; its sort is unchecked against measurements", "r²SCAN": -0.49, "RPBE": -0.67, "PBEsol": -0.61}, {"member": "bare NiSi(010), in the setting Pnma, whose b is the shortest axis", "note": "1s of O in Hacac, bonded to H and C, and to Si of the surface; counted from free Hacac's O bonded to H and C; its sort is unchecked against measurements", "r²SCAN": -0.6, "RPBE": -0.75, "PBEsol": -0.6}, {"member": "bare RuAl(110)", "note": "1s of O in Hacac, bonded to H and C, and to Al of the surface; counted from free Hacac's O bonded to H and C; its sort is unchecked against measurements", "r²SCAN": -1.38, "RPBE": -1.47, "PBEsol": -1.32}], "agreement": {"all methods": {"on_each_member's_sign": {"agree": 4, "disagree": 0}, "on_each_pair's_order": {"agree": 5, "disagree": 0, "too_close_to_tell": 1}}, "RPBE against r²SCAN": {"on_each_member's_sign": {"agree": 4, "disagree": 0}, "on_each_pair's_order": {"agree": 5, "disagree": 0, "too_close_to_tell": 1}, "mean_difference": -0.123, "mean_absolute_difference_as_percent_of_the_mean_size": 11.9, "mean_absolute_difference_in_changes_between_members_as_percent_of_their_mean_size": 9.2}, "PBEsol against r²SCAN": {"on_each_member's_sign": {"agree": 4, "disagree": 0}, "on_each_pair's_order": {"agree": 5, "disagree": 0, "too_close_to_tell": 1}, "mean_difference": 0.0, "mean_absolute_difference_as_percent_of_the_mean_size": 5.8, "mean_absolute_difference_in_changes_between_members_as_percent_of_their_mean_size": 14.1}}}, {"quantity": "shift from free Hacac's C bonded to 3 H and C, in eV", "methods_and_checks": ["Plane-wave PAW DFT in VASP 6.6.1, as the difference of total energies with and without a core hole, corrected on a surface for the hole's periodic images. Each functional takes the same structure, which r²SCAN+rVV10 in our DFT code relaxed, mostly from a learned potential's proposal. Each element's binding energies are tied to one measured line, so the functionals' agreement on their size shows little, and it's their changes between members that test them. The runs have a frozen core, and on our test molecules r²SCAN's 2p shifts of Al, Si, P and S were on average 6 to 7% larger than all-electron PySCF's, by up to 0.6 eV, and some metals' were off by as large a share or more. A small shift whose initial- and final-state parts nearly cancel can be off by a larger one. A member with unlike atoms of an element gives the sort that its note names. Unless the quantity names an element, that atom can be of another element from one member to the next, as the one that binds comes first. Outside metals each face has its own zero, its vacuum level, so a change of binding energy between faces includes that of their potentials, and spectra wouldn't show it as it stands. Members can differ in their site and coverage, and their own records have the known errors."], "members": [{"member": "bare C54-TiSi₂(001)", "note": "1s of C in Hacac, bonded to 3 H and C; the mean of 1 at -1.40 and 1 at -2.21 in r²SCAN; counted from free Hacac's C bonded to 3 H and C (the one at 290.88 eV in r²SCAN, 1.50 Å from its heavy neighbour) and free Hacac's C bonded to 3 H and C (the one at 291.21 eV in r²SCAN, 1.49 Å from its heavy neighbour); its own record has a doubt; its sort is unchecked against measurements. With a hole in every cell the work function is under 2 eV, so the species probably draws too many electrons.", "r²SCAN": -1.8, "RPBE": -1.85, "PBEsol": -1.76}, {"member": "bare CoSi₂(111), ending in a Si–Co–Si trilayer", "note": "1s of C in Hacac, bonded to 3 H and C; the mean of 1 at -1.35 and 1 at -0.75 in r²SCAN; counted from free Hacac's C bonded to 3 H and C (the one at 290.88 eV in r²SCAN, 1.50 Å from its heavy neighbour) and free Hacac's C bonded to 3 H and C (the one at 291.21 eV in r²SCAN, 1.49 Å from its heavy neighbour); its sort is unchecked against measurements", "r²SCAN": -1.05, "RPBE": -1.16, "PBEsol": -1.11}, {"member": "bare NiSi(010), in the setting Pnma, whose b is the shortest axis", "note": "1s of C in Hacac, bonded to 3 H and C; counted from free Hacac's C bonded to 3 H and C (the one at 291.21 eV in r²SCAN, 1.49 Å from its heavy neighbour); its sort is unchecked against measurements. Of its like atoms that share a line, only the one with the hole gives the shift. They differ in the gas, so a step to another member can include a change of atom.", "r²SCAN": -1.37, "RPBE": -1.44, "PBEsol": -1.38}, {"member": "bare RuAl(110)", "note": "1s of C in Hacac, bonded to 3 H and C, and to Ru of the surface; counted from free Hacac's C bonded to 3 H and C (the one at 290.88 eV in r²SCAN, 1.50 Å from its heavy neighbour); its sort is unchecked against measurements", "r²SCAN": -1.11, "RPBE": -1.21, "PBEsol": -1.06}], "agreement": {"all methods": {"on_each_member's_sign": {"agree": 4, "disagree": 0}, "on_each_pair's_order": {"agree": 5, "disagree": 0, "too_close_to_tell": 1}}, "RPBE against r²SCAN": {"on_each_member's_sign": {"agree": 4, "disagree": 0}, "on_each_pair's_order": {"agree": 5, "disagree": 0, "too_close_to_tell": 1}, "mean_difference": -0.0825, "mean_absolute_difference_as_percent_of_the_mean_size": 6.2, "mean_absolute_difference_in_changes_between_members_as_percent_of_their_mean_size": 8.4}, "PBEsol against r²SCAN": {"on_each_member's_sign": {"agree": 4, "disagree": 0}, "on_each_pair's_order": {"agree": 5, "disagree": 0, "too_close_to_tell": 1}, "mean_difference": 0.005, "mean_absolute_difference_as_percent_of_the_mean_size": 3.0, "mean_absolute_difference_in_changes_between_members_as_percent_of_their_mean_size": 15.1}}}, {"quantity": "shift from free Hacac's C bonded to H and 2 C, in eV", "methods_and_checks": ["Plane-wave PAW DFT in VASP 6.6.1, as the difference of total energies with and without a core hole, corrected on a surface for the hole's periodic images. Each functional takes the same structure, which r²SCAN+rVV10 in our DFT code relaxed, mostly from a learned potential's proposal. Each element's binding energies are tied to one measured line, so the functionals' agreement on their size shows little, and it's their changes between members that test them. The runs have a frozen core, and on our test molecules r²SCAN's 2p shifts of Al, Si, P and S were on average 6 to 7% larger than all-electron PySCF's, by up to 0.6 eV, and some metals' were off by as large a share or more. A small shift whose initial- and final-state parts nearly cancel can be off by a larger one. A member with unlike atoms of an element gives the sort that its note names. Unless the quantity names an element, that atom can be of another element from one member to the next, as the one that binds comes first. Outside metals each face has its own zero, its vacuum level, so a change of binding energy between faces includes that of their potentials, and spectra wouldn't show it as it stands. Members can differ in their site and coverage, and their own records have the known errors."], "members": [{"member": "bare C54-TiSi₂(001)", "note": "1s of C in Hacac, bonded to H and 2 C; counted from free Hacac's C bonded to H and 2 C; its sort is unchecked against measurements", "r²SCAN": -2.15, "RPBE": -2.22, "PBEsol": -2.1}, {"member": "bare CoSi₂(111), ending in a Si–Co–Si trilayer", "note": "1s of C in Hacac, bonded to H and 2 C, and to Si of the surface; counted from free Hacac's C bonded to H and 2 C; its sort is unchecked against measurements", "r²SCAN": -0.4, "RPBE": -0.54, "PBEsol": -0.48}, {"member": "bare NiSi(010), in the setting Pnma, whose b is the shortest axis", "note": "1s of C in Hacac, bonded to H and 2 C, and to Ni of the surface; counted from free Hacac's C bonded to H and 2 C; its sort is unchecked against measurements", "r²SCAN": -0.72, "RPBE": -0.83, "PBEsol": -0.72}, {"member": "bare RuAl(110)", "note": "1s of C in Hacac, bonded to H and 2 C, and to Ru of the surface; counted from free Hacac's C bonded to H and 2 C; its sort is unchecked against measurements", "r²SCAN": -1.12, "RPBE": -1.17, "PBEsol": -1.04}], "agreement": {"all methods": {"on_each_member's_sign": {"agree": 4, "disagree": 0}, "on_each_pair's_order": {"agree": 6, "disagree": 0}}, "RPBE against r²SCAN": {"on_each_member's_sign": {"agree": 4, "disagree": 0}, "on_each_pair's_order": {"agree": 6, "disagree": 0}, "mean_difference": -0.0925, "mean_absolute_difference_as_percent_of_the_mean_size": 8.4, "mean_absolute_difference_in_changes_between_members_as_percent_of_their_mean_size": 5.5}, "PBEsol against r²SCAN": {"on_each_member's_sign": {"agree": 4, "disagree": 0}, "on_each_pair's_order": {"agree": 6, "disagree": 0}, "mean_difference": 0.0125, "mean_absolute_difference_as_percent_of_the_mean_size": 4.8, "mean_absolute_difference_in_changes_between_members_as_percent_of_their_mean_size": 9.4}}}, {"quantity": "shift from the substrate's own line, of a surface atom that the species has changed, in eV", "methods_and_checks": ["Plane-wave PAW DFT in VASP 6.6.1, as the difference of total energies with and without a core hole, corrected on a surface for the hole's periodic images. Each functional takes the same structure, which r²SCAN+rVV10 in our DFT code relaxed, mostly from a learned potential's proposal. Each element's binding energies are tied to one measured line, so the functionals' agreement on their size shows little, and it's their changes between members that test them. The runs have a frozen core, and on our test molecules r²SCAN's 2p shifts of Al, Si, P and S were on average 6 to 7% larger than all-electron PySCF's, by up to 0.6 eV, and some metals' were off by as large a share or more. A small shift whose initial- and final-state parts nearly cancel can be off by a larger one. A member with unlike atoms of an element gives the sort that its note names. Unless the quantity names an element, that atom can be of another element from one member to the next, as the one that binds comes first. Outside metals each face has its own zero, its vacuum level, so a change of binding energy between faces includes that of their potentials, and spectra wouldn't show it as it stands. Members can differ in their site and coverage, and their own records have the known errors."], "members": [{"member": "bare C54-TiSi₂(001)", "note": "2p3/2 of surface Ti bonded to 8 Si, and to O of the species; its sort is unchecked against measurements", "r²SCAN": 0.71, "RPBE": 0.65, "PBEsol": 0.65}, {"member": "bare CoSi₂(111), ending in a Si–Co–Si trilayer", "note": "2p3/2 of surface Co bonded to 7 Si, and to C of the species; its sort is unchecked against measurements", "r²SCAN": 0.0, "RPBE": -0.01, "PBEsol": -0.01}, {"member": "bare NiSi(010), in the setting Pnma, whose b is the shortest axis", "note": "2p3/2 of surface Ni bonded to 4 Si, and to 2 C of the species; its sort is unchecked against measurements", "r²SCAN": -0.71, "RPBE": -0.68, "PBEsol": -0.67}, {"member": "bare RuAl(110)", "note": "3d5/2 of surface Ru bonded to 6 Al and 4 Ru, and to 2 C of the species; its sort is unchecked against measurements", "r²SCAN": 0.22, "RPBE": 0.21, "PBEsol": 0.2}], "agreement": {"all methods": {"on_each_member's_sign": {"agree": 3, "disagree": 0, "too_close_to_tell": 1}, "on_each_pair's_order": {"agree": 6, "disagree": 0}}, "RPBE against r²SCAN": {"on_each_member's_sign": {"agree": 3, "disagree": 0, "too_close_to_tell": 1}, "on_each_pair's_order": {"agree": 6, "disagree": 0}, "mean_difference": -0.0125, "mean_absolute_difference_as_percent_of_the_mean_size": 6.7, "mean_absolute_difference_in_changes_between_members_as_percent_of_their_mean_size": 6.0}, "PBEsol against r²SCAN": {"on_each_member's_sign": {"agree": 3, "disagree": 0, "too_close_to_tell": 1}, "on_each_pair's_order": {"agree": 6, "disagree": 0}, "mean_difference": -0.0125, "mean_absolute_difference_as_percent_of_the_mean_size": 7.9, "mean_absolute_difference_in_changes_between_members_as_percent_of_their_mean_size": 6.9}}}]}